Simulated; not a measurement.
{"material": "amorphous Nb₀.₉Mg₀.₁O₁.₄₃N₀.₆₁ on GaN", "family": "amorphous insulators on GaN and silicon carbide", "design": {"channel": "GaN", "host": "Nb", "guest": "Mg", "share": 0.1, "nitrogen": 0.3}, "what": "one periodic stack of amorphous Nb₀.₉Mg₀.₁O₁.₄₃N₀.₆₁ and GaN(0001), with two interfaces", "formula": "Ga120Mg4Nb33H18N145O58", "method": "Quenched from the melt with the learned potential PET-MAD, and partly relaxed in r²SCAN with the channel's inner planes held. The barriers use this stack's line-up, HSE06 edges for the channel, and dielectric-dependent PBE0 edges for the vibrating glass. The channel is two mirrored halves, whose backs are capped with hydrogen and face each other across a gap.", "check_against_measurements": {"summary": "Barriers for holes were compared with 18 photoemission values from three groups, mostly of simple oxides on GaN. A change of insulator within one group's values was 0.63 eV off, against 1.03 eV for predicting no change, but among the metal oxides alone it was hardly better than predicting no change. Barriers for electrons failed the same check (1.6 eV off, no better than no change), and oxynitrides, the interface's own dipole and the other properties are unchecked.", "properties": {"barrier for holes": {"bar": "missed, with an error in a change of 0.63 eV, where 0.5 was allowed and predicting no change gives 1.03", "least_change_taken_as_resolved": "0.65 eV"}}, "failed": {"barrier for electrons": "an error in a change of 1.63 eV, against a bar of 0.50 and 1.60 for predicting no change"}}, "known_limit": "Against 12 measured cases on GaN and SiC, ten of this method's conduction edges were within about 0.8 eV, as often high as low. MgO's was about 3 eV too low, and that of an oxide of Al and Ti 1.5 eV too high. So a change in the barrier for electrons between insulators was no better than predicting none.", "caveats": ["By our own rule, a cell is partly crystallised if its cations' strongest Bragg peak is over half a perfect crystal's. Glassy ones have 0.15 to 0.4 of it, and some lie between.", "The hybrid's gaps of these glasses can miss those of real films by about 2 eV either way. Silica's is 9.9 eV against a measured 8.9 (Afanas'ev and Stesmans, 2000), and MgO's barriers on GaN are 2.3 eV for holes and 0.1 for electrons, against a measured 1.2 and 2.8 (Supardan and colleagues, 2019)."], "quench_ps": 13.8, "partly_crystallised": false, "strongest_bragg_peak_of_the_cations": 0.345, "barriers_ev": {"electrons": 0.513, "holes": -0.38}, "r2scan_gap_at_one_k_point_ev": 1.776, "largest_force_left_ev_angstrom": 0.107, "structure_from_learned_potential": {"lattice_angstrom": [[9.567, 5.524, 0.0], [-9.567, 5.524, 0.0], [0.0, 0.0, 48.757]], "sites_fractional": [["Ga", 0.9967, 0.4972, 0.5731], ["Ga", 0.1657, 0.8317, 0.5745], ["Ga", 0.9986, 0.9997, 0.5744], ["Ga", 0.1675, 0.3318, 0.5733], ["Ga", 0.3379, 0.6705, 0.5738], ["Ga", 0.3326, 0.1638, 0.5747], ["Ga", 0.5028, 0.5007, 0.5757], ["Ga", 0.6694, 0.8322, 0.5763], ["Ga", 0.497, 0.9976, 0.5768], ["Ga", 0.6661, 0.3288, 0.5763], ["Ga", 0.8311, 0.6615, 0.5748], ["Ga", 0.8285, 0.1605, 0.5755], ["N", 0.1666, 0.6644, 0.5621], ["N", 0.3331, 0.9977, 0.5615], ["N", 0.1665, 0.1658, 0.5618], ["N", 0.3354, 0.5011, 0.5622], ["N", 0.5031, 0.8352, 0.5628], ["N", 0.5013, 0.3329, 0.563], ["N", 0.6668, 0.6654, 0.562], ["N", 0.8317, 0.9978, 0.5614], ["N", 0.663, 0.1623, 0.5626], ["N", 0.8309, 0.495, 0.5616], ["N", 0.9978, 0.8309, 0.5628], ["N", 0.9976, 0.3289, 0.5626], ["Ga", 0.1669, 0.6668, 0.5218], ["Ga", 0.3341, 0.9999, 0.522], ["Ga", 0.1667, 0.1662, 0.5217], ["Ga", 0.3344, 0.5005, 0.5219], ["Ga", 0.5014, 0.8346, 0.5224], ["Ga", 0.5007, 0.3336, 0.5225], ["Ga", 0.6666, 0.6668, 0.5222], ["Ga", 0.8326, 0.9995, 0.522], ["Ga", 0.6658, 0.1659, 0.5225], ["Ga", 0.8323, 0.499, 0.5218], ["Ga", 0.9995, 0.8329, 0.5222], ["Ga", 0.999, 0.332, 0.522], ["N", 0.0, 0.5, 0.5091], ["N", 0.1667, 0.8333, 0.5091], ["N", 0.0, 0.0, 0.5091], ["N", 0.1667, 0.3333, 0.5091], ["N", 0.3333, 0.6667, 0.5091], ["N", 0.3333, 0.1667, 0.5091], ["N", 0.5, 0.5, 0.5091], ["N", 0.6667, 0.8333, 0.5091], ["N", 0.5, 0.0, 0.5091], ["N", 0.6667, 0.3333, 0.5091], ["N", 0.8333, 0.6667, 0.5091], ["N", 0.8333, 0.1667, 0.5091], ["Ga", 0.0, 0.5, 0.4689], ["Ga", 0.1667, 0.8333, 0.4689], ["Ga", 0.0, 0.0, 0.4689], ["Ga", 0.1667, 0.3333, 0.4689], ["Ga", 0.3333, 0.6667, 0.4689], ["Ga", 0.3333, 0.1667, 0.4689], ["Ga", 0.5, 0.5, 0.4689], ["Ga", 0.6667, 0.8333, 0.4689], ["Ga", 0.5, 0.0, 0.4689], ["Ga", 0.6667, 0.3333, 0.4689], ["Ga", 0.8333, 0.6667, 0.4689], ["Ga", 0.8333, 0.1667, 0.4689], ["N", 0.1667, 0.6667, 0.4558], ["N", 0.3333, 1.0, 0.4558], ["N", 0.1667, 0.1667, 0.4558], ["N", 0.3333, 0.5, 0.4558], ["N", 0.5, 0.8333, 0.4558], ["N", 0.5, 0.3333, 0.4558], ["N", 0.6667, 0.6667, 0.4558], ["N", 0.8333, 1.0, 0.4558], ["N", 0.6667, 0.1667, 0.4558], ["N", 0.8333, 0.5, 0.4558], ["N", 0.0, 0.8333, 0.4558], ["N", 1.0, 0.3333, 0.4558], ["Ga", 0.1667, 0.6667, 0.4157], ["Ga", 0.3333, 1.0, 0.4157], ["Ga", 0.1667, 0.1667, 0.4157], ["Ga", 0.3333, 0.5, 0.4157], ["Ga", 0.5, 0.8333, 0.4157], ["Ga", 0.5, 0.3333, 0.4157], ["Ga", 0.6667, 0.6667, 0.4157], ["Ga", 0.8333, 1.0, 0.4157], ["Ga", 0.6667, 0.1667, 0.4157], ["Ga", 0.8333, 0.5, 0.4157], ["Ga", 0.0, 0.8333, 0.4157], ["Ga", 1.0, 0.3333, 0.4157], ["N", 0.0, 0.5, 0.4025], ["N", 0.1667, 0.8333, 0.4025], ["N", 0.0, 0.0, 0.4025], ["N", 0.1667, 0.3333, 0.4025], ["N", 0.3333, 0.6667, 0.4025], ["N", 0.3333, 0.1667, 0.4025], ["N", 0.5, 0.5, 0.4025], ["N", 0.6667, 0.8333, 0.4025], ["N", 0.5, 0.0, 0.4025], ["N", 0.6667, 0.3333, 0.4025], ["N", 0.8333, 0.6667, 0.4025], ["N", 0.8333, 0.1667, 0.4025], ["Ga", 0.0, 0.5, 0.3624], ["Ga", 0.1667, 0.8333, 0.3624], ["Ga", 0.0, 0.0, 0.3624], ["Ga", 0.1667, 0.3333, 0.3624], ["Ga", 0.3333, 0.6667, 0.3624], ["Ga", 0.3333, 0.1667, 0.3624], ["Ga", 0.5, 0.5, 0.3624], ["Ga", 0.6667, 0.8333, 0.3624], ["Ga", 0.5, 0.0, 0.3624], ["Ga", 0.6667, 0.3333, 0.3624], ["Ga", 0.8333, 0.6667, 0.3624], ["Ga", 0.8333, 0.1667, 0.3624], ["N", 0.1667, 0.6667, 0.3493], ["N", 0.3333, 1.0, 0.3493], ["N", 0.1667, 0.1667, 0.3493], ["N", 0.3333, 0.5, 0.3493], ["N", 0.5, 0.8333, 0.3493], ["N", 0.5, 0.3333, 0.3493], ["N", 0.6667, 0.6667, 0.3493], ["N", 0.8333, 1.0, 0.3493], ["N", 0.6667, 0.1667, 0.3493], ["N", 0.8333, 0.5, 0.3493], ["N", 0.0, 0.8333, 0.3493], ["N", 1.0, 0.3333, 0.3493], ["H", 0.3333, 1.0, 0.3283], ["H", 0.1667, 0.1667, 0.3283], ["H", 0.3333, 0.5, 0.3283], ["H", 0.5, 0.8333, 0.3283], ["H", 0.6667, 0.6667, 0.3283], ["H", 0.6667, 0.1667, 0.3283], ["H", 0.8333, 0.5, 0.3283], ["H", 0.0, 0.8333, 0.3283], ["H", 1.0, 0.3333, 0.3283], ["Ga", 0.0015, 0.5032, 0.9988], ["Ga", 0.1652, 0.8329, 0.9981], ["Ga", 0.0011, 0.005, 0.0003], ["Ga", 0.1634, 0.3347, 0.0013], ["Ga", 0.3319, 0.6669, 0.0007], ["Ga", 0.3309, 0.1688, 0.0007], ["Ga", 0.495, 0.4965, 0.0015], ["Ga", 0.6661, 0.8318, 0.0018], ["Ga", 0.4965, 0.0042, 0.9964], ["Ga", 0.6701, 0.3378, 0.002], ["Ga", 0.8313, 0.6669, 0.0075], ["Ga", 0.8257, 0.1611, 0.9966], ["N", 0.1662, 0.6694, 0.0132], ["N", 0.3305, 0.0006, 0.0123], ["N", 0.1665, 0.1696, 0.014], ["N", 0.3304, 0.5001, 0.0144], ["N", 0.4998, 0.8387, 0.0119], ["N", 0.4997, 0.3332, 0.014], ["N", 0.6623, 0.6618, 0.0151], ["N", 0.8326, 0.0008, 0.0126], ["N", 0.6644, 0.1652, 0.0124], ["N", 0.8375, 0.5034, 0.0145], ["N", 0.9989, 0.8355, 0.0131], ["N", 0.9922, 0.3294, 0.0118], ["Ga", 0.1664, 0.6671, 0.0529], ["Ga", 0.3338, 0.0001, 0.0525], ["Ga", 0.1674, 0.1675, 0.0537], ["Ga", 0.3327, 0.5001, 0.0538], ["Ga", 0.4993, 0.8348, 0.0526], ["Ga", 0.4997, 0.3331, 0.0537], ["Ga", 0.6647, 0.6658, 0.0548], ["Ga", 0.8338, 0.0013, 0.0529], ["Ga", 0.6663, 0.165, 0.0525], ["Ga", 0.8344, 0.4989, 0.0545], ["Ga", 0.0024, 0.8355, 0.0538], ["Ga", 0.998, 0.3321, 0.0524], ["N", 0.0, 0.5, 0.0664], ["N", 0.1667, 0.8333, 0.0664], ["N", 0.0, 0.0, 0.0664], ["N", 0.1667, 0.3333, 0.0664], ["N", 0.3333, 0.6667, 0.0664], ["N", 0.3333, 0.1667, 0.0664], ["N", 0.5, 0.5, 0.0664], ["N", 0.6667, 0.8333, 0.0664], ["N", 0.5, 0.0, 0.0664], ["N", 0.6667, 0.3333, 0.0664], ["N", 0.8333, 0.6667, 0.0664], ["N", 0.8333, 0.1667, 0.0664], ["Ga", 0.0, 0.5, 0.1065], ["Ga", 0.1667, 0.8333, 0.1065], ["Ga", 0.0, 0.0, 0.1065], ["Ga", 0.1667, 0.3333, 0.1065], ["Ga", 0.3333, 0.6667, 0.1065], ["Ga", 0.3333, 0.1667, 0.1065], ["Ga", 0.5, 0.5, 0.1065], ["Ga", 0.6667, 0.8333, 0.1065], ["Ga", 0.5, 0.0, 0.1065], ["Ga", 0.6667, 0.3333, 0.1065], ["Ga", 0.8333, 0.6667, 0.1065], ["Ga", 0.8333, 0.1667, 0.1065], ["N", 0.1667, 0.6667, 0.1197], ["N", 0.3333, 1.0, 0.1197], ["N", 0.1667, 0.1667, 0.1197], ["N", 0.3333, 0.5, 0.1197], ["N", 0.5, 0.8333, 0.1197], ["N", 0.5, 0.3333, 0.1197], ["N", 0.6667, 0.6667, 0.1197], ["N", 0.8333, 1.0, 0.1197], ["N", 0.6667, 0.1667, 0.1197], ["N", 0.8333, 0.5, 0.1197], ["N", 0.0, 0.8333, 0.1197], ["N", 1.0, 0.3333, 0.1197], ["Ga", 0.1667, 0.6667, 0.1598], ["Ga", 0.3333, 1.0, 0.1598], ["Ga", 0.1667, 0.1667, 0.1598], ["Ga", 0.3333, 0.5, 0.1598], ["Ga", 0.5, 0.8333, 0.1598], ["Ga", 0.5, 0.3333, 0.1598], ["Ga", 0.6667, 0.6667, 0.1598], ["Ga", 0.8333, 1.0, 0.1598], ["Ga", 0.6667, 0.1667, 0.1598], ["Ga", 0.8333, 0.5, 0.1598], ["Ga", 0.0, 0.8333, 0.1598], ["Ga", 1.0, 0.3333, 0.1598], ["N", 0.0, 0.5, 0.1729], ["N", 0.1667, 0.8333, 0.1729], ["N", 0.0, 0.0, 0.1729], ["N", 0.1667, 0.3333, 0.1729], ["N", 0.3333, 0.6667, 0.1729], ["N", 0.3333, 0.1667, 0.1729], ["N", 0.5, 0.5, 0.1729], ["N", 0.6667, 0.8333, 0.1729], ["N", 0.5, 0.0, 0.1729], ["N", 0.6667, 0.3333, 0.1729], ["N", 0.8333, 0.6667, 0.1729], ["N", 0.8333, 0.1667, 0.1729], ["Ga", 0.0, 0.5, 0.2131], ["Ga", 0.1667, 0.8333, 0.2131], ["Ga", 0.0, 0.0, 0.2131], ["Ga", 0.1667, 0.3333, 0.2131], ["Ga", 0.3333, 0.6667, 0.2131], ["Ga", 0.3333, 0.1667, 0.2131], ["Ga", 0.5, 0.5, 0.2131], ["Ga", 0.6667, 0.8333, 0.2131], ["Ga", 0.5, 0.0, 0.2131], ["Ga", 0.6667, 0.3333, 0.2131], ["Ga", 0.8333, 0.6667, 0.2131], ["Ga", 0.8333, 0.1667, 0.2131], ["N", 0.1667, 0.6667, 0.2262], ["N", 0.3333, 1.0, 0.2262], ["N", 0.1667, 0.1667, 0.2262], ["N", 0.3333, 0.5, 0.2262], ["N", 0.5, 0.8333, 0.2262], ["N", 0.5, 0.3333, 0.2262], ["N", 0.6667, 0.6667, 0.2262], ["N", 0.8333, 1.0, 0.2262], ["N", 0.6667, 0.1667, 0.2262], ["N", 0.8333, 0.5, 0.2262], ["N", 0.0, 0.8333, 0.2262], ["N", 1.0, 0.3333, 0.2262], ["H", 0.3333, 1.0, 0.2471], ["H", 0.1667, 0.1667, 0.2471], ["H", 0.3333, 0.5, 0.2471], ["H", 0.5, 0.8333, 0.2471], ["H", 0.6667, 0.6667, 0.2471], ["H", 0.6667, 0.1667, 0.2471], ["H", 0.8333, 0.5, 0.2471], ["H", 0.0, 0.8333, 0.2471], ["H", 1.0, 0.3333, 0.2471], ["O", 0.8339, 0.5457, 0.9151], ["Nb", 0.0031, 0.332, 0.6816], ["N", 0.4858, 0.1219, 0.662], ["Nb", 0.0252, 0.5595, 0.7916], ["N", 0.9794, 0.9473, 0.7063], ["O", 0.6766, 0.5068, 0.6569], ["O", 0.4438, 0.6334, 0.8363], ["N", 0.8308, 0.6702, 0.7077], ["O", 0.0045, 0.4971, 0.6124], ["O", 0.47, 0.4919, 0.9637], ["N", 0.6716, 0.8182, 0.6151], ["N", 0.1579, 0.8506, 0.9598], ["O", 0.9778, 0.7537, 0.8723], ["O", 0.4733, 0.3207, 0.9175], ["Nb", 0.4133, 0.7739, 0.8212], ["O", 0.0361, 0.0318, 0.9634], ["O", 0.337, 0.5081, 0.922], ["Nb", 0.8424, 0.9956, 0.6362], ["N", 0.3216, 0.153, 0.6132], ["Mg", 0.6221, 0.0703, 0.8659], ["O", 0.7546, 0.0545, 0.8958], ["O", 0.7613, 0.201, 0.8381], ["O", 0.4618, 0.5549, 0.7579], ["O", 0.331, 0.6502, 0.9633], ["O", 0.0788, 0.2511, 0.7057], ["Nb", 0.8057, 0.6892, 0.8929], ["Nb", 0.3703, 0.0122, 0.6898], ["O", 0.2968, 0.1318, 0.7122], ["N", 0.1675, 0.4941, 0.6644], ["Nb", 0.4761, 0.7183, 0.7486], ["O", 0.2597, 0.3445, 0.7976], ["O", 0.7377, 0.3788, 0.732], ["Nb", 0.2112, 0.6618, 0.6947], ["O", 0.6387, 0.6339, 0.9189], ["O", 0.9218, 0.8252, 0.9205], ["N", 0.319, 0.676, 0.7235], ["Nb", 0.1715, 0.5134, 0.6264], ["O", 0.4817, 0.9867, 0.9001], ["N", 0.9751, 0.3456, 0.7955], ["Nb", 0.228, 0.2679, 0.8707], ["O", 0.1739, 0.3391, 0.9629], ["O", 0.5184, 0.6738, 0.6595], ["O", 0.1792, 0.8421, 0.6121], ["O", 0.26, 0.2649, 0.6655], ["O", 0.1888, 0.3636, 0.6123], ["O", 0.6871, 0.3136, 0.6142], ["Nb", 0.554, 0.3425, 0.8798], ["Nb", 0.9817, 0.8141, 0.6811], ["Mg", 0.4412, 0.4061, 0.7816], ["O", 0.8371, 0.8208, 0.6556], ["N", 0.6471, 0.8148, 0.7291], ["Mg", 0.4857, 0.8277, 0.6422], ["O", 0.9657, 0.6375, 0.6585], ["O", 0.0166, 0.5254, 0.8436], ["O", 0.6663, 0.9994, 0.655], ["O", 0.6677, 0.7762, 0.9666], ["O", 0.5337, 0.8383, 0.9298], ["O", 0.1911, 0.225, 0.9103], ["Nb", 0.8018, 0.6525, 0.7984], ["O", 0.5004, 0.5026, 0.6142], ["Nb", 0.671, 0.1644, 0.642], ["N", 0.8222, 0.3154, 0.6603], ["Nb", 0.1709, 0.5472, 0.9357], ["Nb", 0.669, 0.0448, 0.927], ["N", 0.6925, 0.3626, 0.9639], ["Nb", 0.0736, 0.7062, 0.8459], ["O", 0.4763, 0.9897, 0.6156], ["N", 0.0028, 0.4646, 0.7055], ["N", 0.0015, 0.712, 0.8101], ["O", 0.5952, 0.5085, 0.809], ["O", 0.4793, 0.2714, 0.7633], ["N", 0.8244, 0.7451, 0.7658], ["Nb", 0.162, 0.1376, 0.6917], ["Nb", 0.3412, 0.8973, 0.9258], ["N", 0.2099, 0.5912, 0.8015], ["Nb", 0.1556, 0.406, 0.814], ["Nb", 0.093, 0.9423, 0.9384], ["Nb", 0.9125, 0.5561, 0.7231], ["O", 0.549, 0.9239, 0.8374], ["N", 0.0098, 0.6049, 0.7557], ["Nb", 0.595, 0.5906, 0.8451], ["O", 0.1432, 0.3564, 0.852], ["N", 0.4287, 0.3945, 0.8623], ["Nb", 0.8572, 0.4141, 0.9326], ["O", 0.9487, 0.1374, 0.6612], ["O", 0.4692, 0.8062, 0.7832], ["O", 0.2705, 0.7967, 0.841], ["N", 0.3383, 0.8345, 0.674], ["O", 0.3318, 0.6739, 0.6138], ["N", 0.0107, 0.5116, 0.9605], ["N", 0.7034, 0.5173, 0.8665], ["Nb", 0.5417, 0.2277, 0.944], ["O", 0.1798, 0.1119, 0.855], ["O", 0.5387, 0.1964, 0.8619], ["Nb", 0.5304, 0.6707, 0.9412], ["Nb", 0.3027, 0.0012, 0.632], ["O", 0.9785, 0.017, 0.6116], ["Nb", 0.6406, 0.661, 0.6377], ["Nb", 0.5887, 0.2173, 0.7472], ["O", 0.8054, 0.6156, 0.6116], ["Nb", 0.7846, 0.2739, 0.8052], ["O", 0.7884, 0.1174, 0.9588], ["O", 0.2545, 0.0013, 0.9142], ["O", 0.66, 0.1573, 0.7764], ["Nb", 0.3061, 0.336, 0.9399], ["O", 0.8017, 0.4535, 0.799], ["O", 0.7607, 0.7482, 0.8237], ["Mg", 0.3419, 0.33, 0.6305], ["O", 0.0089, 0.4103, 0.9139], ["O", 0.498, 0.0691, 0.7223], ["N", 0.2176, 0.7063, 0.9159], ["O", 0.6968, 0.7432, 0.8719], ["Nb", 0.8138, 0.8081, 0.7298], ["N", 0.1822, 0.975, 0.668], ["O", 0.3465, 0.2066, 0.9624], ["N", 0.4836, 0.0321, 0.957], ["Nb", 0.817, 0.496, 0.64], ["N", 0.6803, 0.2372, 0.9181], ["O", 0.7987, 0.1283, 0.613], ["O", 0.0941, 0.7412, 0.7058]]}, "structure_after_r2scan": {"lattice_angstrom": [[9.567, 5.524, 0.0], [-9.567, 5.524, 0.0], [0.0, 0.0, 48.757]], "sites_fractional": [["Ga", 0.9975, 0.4986, 0.5736], ["Ga", 0.1667, 0.8334, 0.5749], ["Ga", 0.9987, 0.0014, 0.5748], ["Ga", 0.1677, 0.3332, 0.5739], ["Ga", 0.3384, 0.6715, 0.5743], ["Ga", 0.3332, 0.1651, 0.575], ["Ga", 0.5036, 0.5021, 0.576], ["Ga", 0.6705, 0.8334, 0.5767], ["Ga", 0.4976, 0.9989, 0.5771], ["Ga", 0.6671, 0.3303, 0.5764], ["Ga", 0.8316, 0.6625, 0.5753], ["Ga", 0.8288, 0.1613, 0.5757], ["N", 0.1674, 0.6659, 0.5622], ["N", 0.3338, 0.999, 0.5617], ["N", 0.167, 0.1674, 0.5619], ["N", 0.3359, 0.5023, 0.5623], ["N", 0.5036, 0.8361, 0.563], ["N", 0.5022, 0.3343, 0.563], ["N", 0.6675, 0.6662, 0.562], ["N", 0.8321, 0.9989, 0.5614], ["N", 0.6636, 0.1636, 0.5626], ["N", 0.832, 0.4963, 0.5617], ["N", 0.9984, 0.8324, 0.563], ["N", 0.9981, 0.3302, 0.5627], ["Ga", 0.167, 0.667, 0.522], ["Ga", 0.3342, 0.0001, 0.5222], ["Ga", 0.1668, 0.1665, 0.522], ["Ga", 0.3344, 0.5006, 0.5222], ["Ga", 0.5014, 0.8348, 0.5227], ["Ga", 0.5008, 0.3338, 0.5227], ["Ga", 0.6666, 0.6669, 0.5224], ["Ga", 0.8326, 0.9996, 0.5221], ["Ga", 0.6657, 0.166, 0.5227], ["Ga", 0.8324, 0.4992, 0.522], ["Ga", 0.9995, 0.8332, 0.5225], ["Ga", 0.9991, 0.3321, 0.5223], ["N", 0.0, 0.5, 0.5091], ["N", 0.1667, 0.8333, 0.5091], ["N", 0.0, 0.0, 0.5091], ["N", 0.1667, 0.3333, 0.5091], ["N", 0.3333, 0.6667, 0.5091], ["N", 0.3333, 0.1667, 0.5091], ["N", 0.5, 0.5, 0.5091], ["N", 0.6667, 0.8333, 0.5091], ["N", 0.5, 0.0, 0.5091], ["N", 0.6667, 0.3333, 0.5091], ["N", 0.8333, 0.6667, 0.5091], ["N", 0.8333, 0.1667, 0.5091], ["Ga", 0.0, 0.5, 0.4689], ["Ga", 0.1667, 0.8333, 0.4689], ["Ga", 0.0, 0.0, 0.4689], ["Ga", 0.1667, 0.3333, 0.4689], ["Ga", 0.3333, 0.6667, 0.4689], ["Ga", 0.3333, 0.1667, 0.4689], ["Ga", 0.5, 0.5, 0.4689], ["Ga", 0.6667, 0.8333, 0.4689], ["Ga", 0.5, 0.0, 0.4689], ["Ga", 0.6667, 0.3333, 0.4689], ["Ga", 0.8333, 0.6667, 0.4689], ["Ga", 0.8333, 0.1667, 0.4689], ["N", 0.1667, 0.6667, 0.4558], ["N", 0.3333, 1.0, 0.4558], ["N", 0.1667, 0.1667, 0.4558], ["N", 0.3333, 0.5, 0.4558], ["N", 0.5, 0.8333, 0.4558], ["N", 0.5, 0.3333, 0.4558], ["N", 0.6667, 0.6667, 0.4558], ["N", 0.8333, 1.0, 0.4558], ["N", 0.6667, 0.1667, 0.4558], ["N", 0.8333, 0.5, 0.4558], ["N", 0.0, 0.8333, 0.4558], ["N", 1.0, 0.3333, 0.4558], ["Ga", 0.1667, 0.6667, 0.4157], ["Ga", 0.3333, 1.0, 0.4157], ["Ga", 0.1667, 0.1667, 0.4157], ["Ga", 0.3333, 0.5, 0.4157], ["Ga", 0.5, 0.8333, 0.4157], ["Ga", 0.5, 0.3333, 0.4157], ["Ga", 0.6667, 0.6667, 0.4157], ["Ga", 0.8333, 1.0, 0.4157], ["Ga", 0.6667, 0.1667, 0.4157], ["Ga", 0.8333, 0.5, 0.4157], ["Ga", 0.0, 0.8333, 0.4157], ["Ga", 1.0, 0.3333, 0.4157], ["N", 0.0, 0.5, 0.4025], ["N", 0.1667, 0.8333, 0.4025], ["N", 0.0, 0.0, 0.4025], ["N", 0.1667, 0.3333, 0.4025], ["N", 0.3333, 0.6667, 0.4025], ["N", 0.3333, 0.1667, 0.4025], ["N", 0.5, 0.5, 0.4025], ["N", 0.6667, 0.8333, 0.4025], ["N", 0.5, 0.0, 0.4025], ["N", 0.6667, 0.3333, 0.4025], ["N", 0.8333, 0.6667, 0.4025], ["N", 0.8333, 0.1667, 0.4025], ["Ga", 0.0, 0.5, 0.3624], ["Ga", 0.1667, 0.8333, 0.3624], ["Ga", 0.0, 0.0, 0.3624], ["Ga", 0.1667, 0.3333, 0.3624], ["Ga", 0.3333, 0.6667, 0.3624], ["Ga", 0.3333, 0.1667, 0.3624], ["Ga", 0.5, 0.5, 0.3624], ["Ga", 0.6667, 0.8333, 0.3624], ["Ga", 0.5, 0.0, 0.3624], ["Ga", 0.6667, 0.3333, 0.3624], ["Ga", 0.8333, 0.6667, 0.3624], ["Ga", 0.8333, 0.1667, 0.3624], ["N", 0.1667, 0.6667, 0.3493], ["N", 0.3333, 1.0, 0.3493], ["N", 0.1667, 0.1667, 0.3493], ["N", 0.3333, 0.5, 0.3493], ["N", 0.5, 0.8333, 0.3493], ["N", 0.5, 0.3333, 0.3493], ["N", 0.6667, 0.6667, 0.3493], ["N", 0.8333, 1.0, 0.3493], ["N", 0.6667, 0.1667, 0.3493], ["N", 0.8333, 0.5, 0.3493], ["N", 0.0, 0.8333, 0.3493], ["N", 1.0, 0.3333, 0.3493], ["H", 0.3333, 1.0, 0.3283], ["H", 0.1667, 0.1667, 0.3283], ["H", 0.3333, 0.5, 0.3283], ["H", 0.5, 0.8333, 0.3283], ["H", 0.6667, 0.6667, 0.3283], ["H", 0.6667, 0.1667, 0.3283], ["H", 0.8333, 0.5, 0.3283], ["H", 0.0, 0.8333, 0.3283], ["H", 1.0, 0.3333, 0.3283], ["Ga", 0.0042, 0.504, 0.9983], ["Ga", 0.1679, 0.8337, 0.998], ["Ga", 0.0035, 0.0055, 0.9999], ["Ga", 0.1655, 0.3349, 0.0009], ["Ga", 0.3333, 0.6675, 0.0002], ["Ga", 0.333, 0.1695, 0.0005], ["Ga", 0.4969, 0.4976, 0.001], ["Ga", 0.6677, 0.8321, 0.0013], ["Ga", 0.4991, 0.0052, 0.9965], ["Ga", 0.6723, 0.3384, 0.0016], ["Ga", 0.833, 0.6673, 0.0068], ["Ga", 0.8274, 0.1621, 0.9964], ["N", 0.1682, 0.6698, 0.0132], ["N", 0.3329, 0.0019, 0.0124], ["N", 0.1686, 0.1703, 0.0139], ["N", 0.3323, 0.5009, 0.0141], ["N", 0.5014, 0.8386, 0.0119], ["N", 0.5018, 0.3343, 0.0138], ["N", 0.6641, 0.6625, 0.0148], ["N", 0.8346, 0.0012, 0.0123], ["N", 0.6667, 0.1662, 0.0125], ["N", 0.8397, 0.5041, 0.0143], ["N", 0.001, 0.836, 0.0128], ["N", 0.9945, 0.3299, 0.0116], ["Ga", 0.1667, 0.6671, 0.0528], ["Ga", 0.334, 0.0002, 0.0524], ["Ga", 0.1676, 0.1677, 0.0535], ["Ga", 0.3328, 0.5002, 0.0535], ["Ga", 0.4994, 0.8348, 0.0524], ["Ga", 0.4999, 0.3332, 0.0534], ["Ga", 0.6649, 0.6658, 0.0545], ["Ga", 0.834, 0.0014, 0.0526], ["Ga", 0.6665, 0.1651, 0.0524], ["Ga", 0.8346, 0.4991, 0.0542], ["Ga", 0.0025, 0.8356, 0.0535], ["Ga", 0.9983, 0.3321, 0.0522], ["N", 0.0, 0.5, 0.0664], ["N", 0.1667, 0.8333, 0.0664], ["N", 0.0, 0.0, 0.0664], ["N", 0.1667, 0.3333, 0.0664], ["N", 0.3333, 0.6667, 0.0664], ["N", 0.3333, 0.1667, 0.0664], ["N", 0.5, 0.5, 0.0664], ["N", 0.6667, 0.8333, 0.0664], ["N", 0.5, 0.0, 0.0664], ["N", 0.6667, 0.3333, 0.0664], ["N", 0.8333, 0.6667, 0.0664], ["N", 0.8333, 0.1667, 0.0664], ["Ga", 0.0, 0.5, 0.1065], ["Ga", 0.1667, 0.8333, 0.1065], ["Ga", 0.0, 0.0, 0.1065], ["Ga", 0.1667, 0.3333, 0.1065], ["Ga", 0.3333, 0.6667, 0.1065], ["Ga", 0.3333, 0.1667, 0.1065], ["Ga", 0.5, 0.5, 0.1065], ["Ga", 0.6667, 0.8333, 0.1065], ["Ga", 0.5, 0.0, 0.1065], ["Ga", 0.6667, 0.3333, 0.1065], ["Ga", 0.8333, 0.6667, 0.1065], ["Ga", 0.8333, 0.1667, 0.1065], ["N", 0.1667, 0.6667, 0.1197], ["N", 0.3333, 1.0, 0.1197], ["N", 0.1667, 0.1667, 0.1197], ["N", 0.3333, 0.5, 0.1197], ["N", 0.5, 0.8333, 0.1197], ["N", 0.5, 0.3333, 0.1197], ["N", 0.6667, 0.6667, 0.1197], ["N", 0.8333, 1.0, 0.1197], ["N", 0.6667, 0.1667, 0.1197], ["N", 0.8333, 0.5, 0.1197], ["N", 0.0, 0.8333, 0.1197], ["N", 1.0, 0.3333, 0.1197], ["Ga", 0.1667, 0.6667, 0.1598], ["Ga", 0.3333, 1.0, 0.1598], ["Ga", 0.1667, 0.1667, 0.1598], ["Ga", 0.3333, 0.5, 0.1598], ["Ga", 0.5, 0.8333, 0.1598], ["Ga", 0.5, 0.3333, 0.1598], ["Ga", 0.6667, 0.6667, 0.1598], ["Ga", 0.8333, 1.0, 0.1598], ["Ga", 0.6667, 0.1667, 0.1598], ["Ga", 0.8333, 0.5, 0.1598], ["Ga", 0.0, 0.8333, 0.1598], ["Ga", 1.0, 0.3333, 0.1598], ["N", 0.0, 0.5, 0.1729], ["N", 0.1667, 0.8333, 0.1729], ["N", 0.0, 0.0, 0.1729], ["N", 0.1667, 0.3333, 0.1729], ["N", 0.3333, 0.6667, 0.1729], ["N", 0.3333, 0.1667, 0.1729], ["N", 0.5, 0.5, 0.1729], ["N", 0.6667, 0.8333, 0.1729], ["N", 0.5, 0.0, 0.1729], ["N", 0.6667, 0.3333, 0.1729], ["N", 0.8333, 0.6667, 0.1729], ["N", 0.8333, 0.1667, 0.1729], ["Ga", 0.0, 0.5, 0.2131], ["Ga", 0.1667, 0.8333, 0.2131], ["Ga", 0.0, 0.0, 0.2131], ["Ga", 0.1667, 0.3333, 0.2131], ["Ga", 0.3333, 0.6667, 0.2131], ["Ga", 0.3333, 0.1667, 0.2131], ["Ga", 0.5, 0.5, 0.2131], ["Ga", 0.6667, 0.8333, 0.2131], ["Ga", 0.5, 0.0, 0.2131], ["Ga", 0.6667, 0.3333, 0.2131], ["Ga", 0.8333, 0.6667, 0.2131], ["Ga", 0.8333, 0.1667, 0.2131], ["N", 0.1667, 0.6667, 0.2262], ["N", 0.3333, 1.0, 0.2262], ["N", 0.1667, 0.1667, 0.2262], ["N", 0.3333, 0.5, 0.2262], ["N", 0.5, 0.8333, 0.2262], ["N", 0.5, 0.3333, 0.2262], ["N", 0.6667, 0.6667, 0.2262], ["N", 0.8333, 1.0, 0.2262], ["N", 0.6667, 0.1667, 0.2262], ["N", 0.8333, 0.5, 0.2262], ["N", 0.0, 0.8333, 0.2262], ["N", 1.0, 0.3333, 0.2262], ["H", 0.3333, 1.0, 0.2471], ["H", 0.1667, 0.1667, 0.2471], ["H", 0.3333, 0.5, 0.2471], ["H", 0.5, 0.8333, 0.2471], ["H", 0.6667, 0.6667, 0.2471], ["H", 0.6667, 0.1667, 0.2471], ["H", 0.8333, 0.5, 0.2471], ["H", 0.0, 0.8333, 0.2471], ["H", 1.0, 0.3333, 0.2471], ["O", 0.8363, 0.5441, 0.9141], ["Nb", 0.0075, 0.3382, 0.6827], ["N", 0.4906, 0.1279, 0.6617], ["Nb", 0.0435, 0.5747, 0.7925], ["N", 0.9842, 0.9522, 0.7059], ["O", 0.6793, 0.5107, 0.6572], ["O", 0.4446, 0.6292, 0.8349], ["N", 0.8354, 0.6767, 0.7065], ["O", 0.0066, 0.5009, 0.6125], ["O", 0.4748, 0.4939, 0.9633], ["N", 0.6721, 0.8194, 0.6151], ["N", 0.1653, 0.8485, 0.9597], ["O", 0.9884, 0.7655, 0.8717], ["O", 0.4793, 0.3246, 0.9179], ["Nb", 0.4297, 0.7821, 0.8205], ["O", 0.0424, 0.0309, 0.9633], ["O", 0.3408, 0.5092, 0.9217], ["Nb", 0.8462, 0.9991, 0.6371], ["N", 0.3249, 0.1584, 0.6134], ["Mg", 0.6283, 0.0749, 0.8658], ["O", 0.7564, 0.0547, 0.8959], ["O", 0.7717, 0.2114, 0.839], ["O", 0.465, 0.555, 0.7577], ["O", 0.3304, 0.6532, 0.9629], ["O", 0.0837, 0.2555, 0.7062], ["Nb", 0.817, 0.6957, 0.8917], ["Nb", 0.3797, 0.0201, 0.6903], ["O", 0.3022, 0.1341, 0.7124], ["N", 0.173, 0.5013, 0.6651], ["Nb", 0.4805, 0.7184, 0.7486], ["O", 0.2742, 0.3553, 0.7991], ["O", 0.7419, 0.39, 0.7323], ["Nb", 0.2173, 0.669, 0.6949], ["O", 0.6435, 0.6398, 0.9178], ["O", 0.9276, 0.8205, 0.9212], ["N", 0.3226, 0.6786, 0.7239], ["Nb", 0.1728, 0.5168, 0.6271], ["O", 0.4866, 0.9906, 0.9003], ["N", 0.9973, 0.3591, 0.7976], ["Nb", 0.239, 0.2736, 0.8706], ["O", 0.1789, 0.3378, 0.9628], ["O", 0.5214, 0.6762, 0.6598], ["O", 0.1832, 0.8484, 0.6123], ["O", 0.2647, 0.2693, 0.6661], ["O", 0.1902, 0.3676, 0.6126], ["O", 0.6892, 0.3172, 0.6141], ["Nb", 0.5672, 0.3494, 0.8804], ["Nb", 0.9879, 0.8201, 0.6809], ["Mg", 0.452, 0.4103, 0.7818], ["O", 0.8402, 0.8285, 0.6554], ["N", 0.6497, 0.8125, 0.7281], ["Mg", 0.4901, 0.8319, 0.6432], ["O", 0.9695, 0.643, 0.6583], ["O", 0.0421, 0.5513, 0.8431], ["O", 0.672, 0.0042, 0.6549], ["O", 0.6668, 0.7787, 0.9661], ["O", 0.5322, 0.8388, 0.9295], ["O", 0.1981, 0.2271, 0.9102], ["Nb", 0.8156, 0.6611, 0.7986], ["O", 0.5022, 0.5053, 0.6142], ["Nb", 0.6741, 0.1682, 0.6415], ["N", 0.8267, 0.3201, 0.6595], ["Nb", 0.174, 0.5458, 0.9348], ["Nb", 0.6705, 0.0451, 0.927], ["N", 0.6961, 0.3654, 0.9637], ["Nb", 0.0956, 0.7318, 0.8449], ["O", 0.4795, 0.9938, 0.6156], ["N", 0.0018, 0.4676, 0.7059], ["N", 0.0193, 0.732, 0.8095], ["O", 0.6065, 0.5114, 0.8092], ["O", 0.4862, 0.2715, 0.7642], ["N", 0.8288, 0.7417, 0.7649], ["Nb", 0.167, 0.1431, 0.6925], ["Nb", 0.3467, 0.8932, 0.9262], ["N", 0.2291, 0.6089, 0.8002], ["Nb", 0.1801, 0.4271, 0.8154], ["Nb", 0.0997, 0.9407, 0.9384], ["Nb", 0.9172, 0.5653, 0.7241], ["O", 0.5675, 0.9242, 0.8381], ["N", 0.0165, 0.6097, 0.7564], ["Nb", 0.601, 0.5914, 0.8446], ["O", 0.1558, 0.366, 0.8532], ["N", 0.4407, 0.4017, 0.8632], ["Nb", 0.8596, 0.4145, 0.9321], ["O", 0.9528, 0.1442, 0.6612], ["O", 0.4902, 0.8161, 0.7829], ["O", 0.292, 0.8186, 0.8391], ["N", 0.3461, 0.8408, 0.6746], ["O", 0.3319, 0.6763, 0.6139], ["N", 0.0143, 0.5132, 0.9603], ["N", 0.715, 0.5225, 0.8656], ["Nb", 0.547, 0.2285, 0.9438], ["O", 0.1898, 0.1186, 0.8544], ["O", 0.5458, 0.2024, 0.8619], ["Nb", 0.5327, 0.6708, 0.9401], ["Nb", 0.3052, 0.0072, 0.6324], ["O", 0.9804, 0.023, 0.6116], ["Nb", 0.643, 0.6633, 0.638], ["Nb", 0.6002, 0.2246, 0.7479], ["O", 0.8067, 0.6189, 0.6118], ["Nb", 0.8051, 0.2871, 0.8063], ["O", 0.7916, 0.1221, 0.9586], ["O", 0.259, 0.9985, 0.9144], ["O", 0.6835, 0.175, 0.7765], ["Nb", 0.3116, 0.3353, 0.9397], ["O", 0.8198, 0.4659, 0.8007], ["O", 0.766, 0.7534, 0.8228], ["Mg", 0.344, 0.3338, 0.6312], ["O", 0.0118, 0.4094, 0.9139], ["O", 0.5101, 0.0788, 0.7222], ["N", 0.2231, 0.7048, 0.9146], ["O", 0.706, 0.7463, 0.871], ["Nb", 0.8188, 0.8121, 0.7296], ["N", 0.1868, 0.9795, 0.6677], ["O", 0.3503, 0.2056, 0.9624], ["N", 0.4887, 0.0343, 0.9574], ["Nb", 0.8203, 0.4995, 0.6405], ["N", 0.6826, 0.2407, 0.9171], ["O", 0.7995, 0.131, 0.6129], ["O", 0.0986, 0.7471, 0.7057]]}, "definitions": "The barrier for holes is the channel's valence edge less the insulator's, and that for electrons is the insulator's conduction edge less the channel's. By our own rule, the glass's valence edge passes over one filled level for every 20 anions, which in oxides usually puts it 0.2 to 0.7 eV under the highest, and with nitrogen can put it further. Its conduction edge passes over up to as many empty levels that are spread over fewer than ten atoms.", "run_times": ["r²SCAN and HSE06 on the channel's crystal (4 atoms): 11 s on 16 vCPUs (Intel Xeon).", "melt, quench and vibrations of the glass with PET-MAD, 6 runs (104 atoms): 1,866 to 2,511 s each on 4 vCPUs (AMD EPYC).", "r²SCAN relaxation of the glass in the DFT code, 6 runs (104 atoms): 157 to 691 s each on 16 vCPUs (AMD EPYC, Intel Xeon).", "levels of the glass in the DFT code, once with HSE06 and twice with dielectric-dependent PBE0, 6 runs (104 atoms): 271 to 419 s each on 16 vCPUs (AMD EPYC, Intel Xeon).", "melt and quench of the insulator on the channel with PET-MAD, 10 runs (288 atoms): 889 to 1,727 s each on 16 vCPUs (AMD EPYC, Intel Xeon).", "r²SCAN relaxation of the stack in the DFT code, 10 runs (378 atoms): 453 to 1,367 s each on 16 vCPUs (AMD EPYC, Intel Xeon)."]}